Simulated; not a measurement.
{"property": "core-level binding energies and their shifts (XPS)", "surface": "bare Rh(111)", "species": "N2 (nitrogen), adsorbed whole. 1 of its N is bonded to 1 Rh of the surface.", "structure_from": "r²SCAN+rVV10 in our DFT code relaxed it, after a search with a learned potential. It's the lowest structure found in which the adsorbate stays whole, and its reactions, which may lead lower, weren't searched for. In that functional it lies at -0.75 eV from the clean slab and the free adsorbate.", "series": ["Core levels after adsorption of light diatomic gases on bare Rh(111), changing the molecule", "Core levels after adsorption of N2 on the close-packed faces of bare metals, changing the metal"], "slab": "The slab was cut from the bulk crystal, with 4 atomic layers. The lowest 2 are held at the bulk's places. Here its cell has 64 Rh and 2 N in all, on 0.99 nm², which makes 1.01 of the added species per nm².", "definition": "A binding energy is the energy that takes one electron out of that atom's core shell, with the other electrons relaxed and the nuclei held, as in the main line of an X-ray photoelectron spectrum (XPS). It counts from the Fermi level. For a shift from a gas, the clean face's work function is added. A shift is this line less the other, so that a positive one is a higher binding energy. Its initial-state part is the change in the depth of the shell's Kohn–Sham level without a hole, and its final-state part is the rest, which is negative where the hole is better screened. Satellites, multiplets and vibrations are left out.", "method": "Plane-wave PAW DFT in VASP 6.6.1, in r²SCAN, RPBE and PBEsol, all on that one structure, with a cutoff of 450 eV, real-space projectors, Gaussian smearing of 0.15 eV, a Γ-centred 3×3 mesh, and the Coulomb kernel cut off across the vacuum. The PAW files are Rh and N_GW. Each energy is the difference of two self-consistent total energies, with and without the hole (ΔSCF). The hole is spherical and has no spin, and the rest of the core is frozen. The runs have no spin. The electron goes to the Fermi level. Our own classical correction, for a charge and its mirror image with the calculated dipole, takes out the repulsion of the hole's periodic images. Charges are Bader's, from critic2, and count the hole's own. They're only a rough guide to a shift, since a hole makes its atom's basin swell, and the border between two atoms of one element moves easily. So a species' gain of Bader electrons overstates what the hole draws from the slab, most of all where its atom is bonded to the surface. A bond here is a distance within about 0.4 Å of the sum of two covalent radii.", "scale": "The calculation gives only differences, so each functional is made to match one measured line of each element, which no shift depends on: N 1s at 405.52 eV in NH3 gas (as given by Jana and Herbert, 2023); Rh 3d5/2 at 307.2 eV from the Fermi level in rhodium (as given by the X-Ray Data Booklet).", "known_errors": "Our lab check was on faces of metals, clean and with atoms or small molecules. r²SCAN missed 19 measured shifts of the substrate's own top atoms by 0.07 eV on average, or 20% of their mean size (RPBE by 0.06 eV and PBEsol by 0.06 eV), and by 0.1 at most, and had the right sign in 15 of the 15 of 0.2 eV or more. It missed 34 binding energies by 0.20 eV on average, or 0.05% (RPBE by 0.26 eV and PBEsol by 0.27 eV), and by 0.7 at most. In a change of those from one species or surface to another it missed by 0.29 eV, or 23% of the changes' mean size. That met our own marks. On the molecules by which we chose the PAW files, r²SCAN's shifts differed on average from those of all-electron PySCF, whose whole core relaxes, by 0.04 eV for N (1%; 8 molecules; 0.02 eV in the final-state part alone). No all-electron calculation has tested the frozen core of Rh. In tests on Al, Cu or Ru, a line moved by 0.02 eV on average and 0.07 at most with the holes twice as far apart, at the same coverage (6 holes, in PBEsol); by 0.01 eV on average and 0.02 at most with a finer k-mesh (6 holes, in PBEsol); by 0.04 eV on average and 0.14 at most with a cutoff of 600 eV and exact projectors (6 holes, in r²SCAN). At the top of a tall species the holes' distance moved one by 0.11 eV. No thicker slab of a metal was tested. No shift of a surface species from a free molecule was checked against measurements, and such a one also has the error of the face's vacuum level. The lines are for this coverage, and include the field of the species in the other cells. In three PBEsol tests outside metals, a quarter of the coverage moved a line by 0.14 to 0.37 eV, or 14 to 27% of the species' change to the vacuum level. A line also depends on its structure: bonds 0.02 Å shorter moved one molecule's Hf 4f by 0.22 eV.", "substrate": {"about": "Its own lines are of a hole in a supercell of 64 atoms of the bulk crystal, at the slab's calculated lattice. The scales' crystals have lattices of their own, so even a pure metal's line can differ a little from the one that sets its scale.", "binding_energy_eV": {"Rh 3d5/2": {"r²SCAN": 307.22, "RPBE": 307.22, "PBEsol": 307.22}}, "clean_face's_work_function_eV": {"r²SCAN": 5.14, "RPBE": 4.97, "PBEsol": 5.29}, "work_function_with_the_species_in_r²SCAN_eV": 5.18}, "lines": [{"line": "N 1s", "atom": "N1", "which_is": "N in N2, bonded to N, and to Rh of the surface", "atoms_like_it_with_itself": 1, "bond_lengths_ang": {"N": [1.11], "surface Rh": [1.92]}, "height_over_the_clean_face's_outermost_heavy_atom_ang": 2.1, "binding_energy_eV": {"r²SCAN": 400.54, "RPBE": 400.32, "PBEsol": 400.47}, "shifts": [{"from": "free N2's N bonded to N", "eV": {"r²SCAN": -4.2, "RPBE": -4.39, "PBEsol": -4.13}, "initial-state_part_in_r²SCAN_eV": 1.15, "final-state_part_in_r²SCAN_eV": -5.35}], "in_r²SCAN": {"bader_charge_without_and_with_the_hole_e": [-0.54, -0.78], "species'_gain_of_bader_electrons_with_the_hole": 0.9, "correction_for_the_hole's_images_already_included_eV": 0.0}}, {"line": "N 1s", "atom": "N2", "which_is": "N in N2, bonded to N", "atoms_like_it_with_itself": 1, "bond_lengths_ang": {"N": [1.11]}, "height_over_the_clean_face's_outermost_heavy_atom_ang": 3.2, "binding_energy_eV": {"r²SCAN": 398.96, "RPBE": 398.81, "PBEsol": 398.91}, "shifts": [{"from": "free N2's N bonded to N", "eV": {"r²SCAN": -5.79, "RPBE": -5.9, "PBEsol": -5.69}, "initial-state_part_in_r²SCAN_eV": 0.09, "final-state_part_in_r²SCAN_eV": -5.88}], "in_r²SCAN": {"bader_charge_without_and_with_the_hole_e": [0.37, -0.64], "species'_gain_of_bader_electrons_with_the_hole": 0.96, "correction_for_the_hole's_images_already_included_eV": 0.0}}, {"line": "Rh 3d5/2", "atom": "Rh3", "which_is": "surface Rh bonded to 9 Rh, and to N of the species", "atoms_like_it_with_itself": 1, "bond_lengths_ang": {"Rh": "2.71 to 2.77", "species N": [1.92]}, "height_over_the_clean_face's_outermost_heavy_atom_ang": 0.2, "binding_energy_eV": {"r²SCAN": 307.41, "RPBE": 307.37, "PBEsol": 307.35}, "shifts": [{"from": "the substrate's own line", "eV": {"r²SCAN": 0.19, "RPBE": 0.15, "PBEsol": 0.13}, "initial-state_part_in_r²SCAN_eV": -0.03, "final-state_part_in_r²SCAN_eV": 0.22}], "in_r²SCAN": {"bader_charge_without_and_with_the_hole_e": [0.14, 0.01], "correction_for_the_hole's_images_already_included_eV": 0.0}}], "agreement_of_the_functionals": {"shifts_whose_sign_they_agree_on": 3, "shifts_whose_sign_they_disagree_on": 0, "their_mean_span": "0.17 eV, or 5% of the shifts' mean size"}, "clean_face's_top_atoms'_binding_energies_in_r²SCAN_eV": ["Rh bonded to 9 Rh, 0.0 Å deep: 306.79", "Rh bonded to 12 Rh, 2.2 Å deep: 307.41"], "structure": {"about": "In Å, with z along the outward normal. The atoms with lines are numbered, and the rest of the species and the slab's nearest atoms follow.", "cell_ang": [[10.714, 0.0, 0.0], [-5.357, 9.279, 0.0], [0.0, 0.0, 20.0]], "atoms": ["N1 0.00 0.00 0.00", "N2 -0.01 0.00 1.11", "Rh3 0.01 -0.01 -1.92", "Rh -1.34 2.34 -2.10", "Rh 1.36 -2.35 -2.10", "Rh 2.71 -0.01 -2.10", "Rh 1.36 2.33 -2.10", "Rh -2.70 -0.01 -2.10", "Rh -1.34 -2.34 -2.10", "Rh -1.32 0.76 -4.23", "Rh 0.01 -1.54 -4.23", "Rh 1.34 0.76 -4.23"]}, "run_times": ["the ground state of a slab in VASP, in PBEsol and then RPBE and then r²SCAN (66 atoms): 1,091 s on 16 vCPUs (AMD EPYC).", "a core hole of a slab in VASP, in PBEsol and then RPBE and then r²SCAN, 3 runs (66 atoms): 2,095 to 3,269 s each on 16 vCPUs (AMD EPYC, Intel Xeon)."]}